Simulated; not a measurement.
{"formula": "CrPt3", "space_group": "Pm-3m", "property": "a calculation that gave no result", "of": "relaxed structure and ground state", "method": {"name": "r²SCAN-L", "program": "VASP 6.6.1", "in_general": "The crystal is relaxed with density functional theory in VASP, a plane-wave PAW code, using r²SCAN-L, a meta-GGA functional that takes the density's Laplacian in place of the orbitals' kinetic energy, with spin. DFT starts from a learned potential's guess (PET-MAD or PET-OMat) where that lies near the starting structure, and from the starting structure too where the guess goes far. A few collinear magnetic orders are tried wherever a moment survives, and the relaxation keeps the starting symmetry unless such an order lowers it. All this is at 0 K, for perfectly ordered crystals, without zero-point energy, spin–orbit coupling, a Hubbard U or long-range dispersion forces. VASP gives the energies, forces and stresses, and our own optimiser moves the atoms and the cell, with the stress corrected for the finite cutoff. With moments it converges badly in VASP at these settings. In our tests on 16 small magnets a tenth of its runs failed, and only four crystals had a result after four or more hours on 16 CPUs. Four elements that it doesn't take here converged in it to energies that seem too low by over 0.1 eV per atom, and a compound could do the same."}, "notes": ["Its times may leave out other runs that it had begun."], "structure": {"relaxed_in": null, "starting_structure": "a measured one from the Crystallography Open Database", "before_relaxation": {"space_group": "Pm-3m", "cell": {"a": 3.873}, "sites": [["Cr", "1a", 0, 0, 0], ["Pt", "3c", 0, 0.5, 0.5]]}}, "notes_on_the_results": {"notes": ["It was stopped before it finished."]}, "run_times": {"this_calculation": ["VASP, r²SCAN-L single point, 9 runs: from 54 s (4 atoms, 5×5×5 k-mesh, spin-polarised, light settings) to 14 min (8 atoms, 7×7×7 k-mesh, spin-polarised) on 4 vCPUs (AMD EPYC), summing to 39 min.", "VASP, r²SCAN-L single point (16 atoms, 128 k-points, spin-polarised, light settings): 9.8 min on 16 vCPUs (AMD EPYC).", "The learned potential PET-OMat, finite-difference Hessian to precondition DFT's relaxation, 4 runs: from 8 s (4 atoms) to 11 s (16 atoms) on 4 vCPUs (AMD EPYC), summing to 38 s.", "VASP, r²SCAN-L relaxation, 3 runs (spin-polarised, 3 steps): from 8.2 min (8 atoms, 6×6×6 k-mesh) to 36 min (4 atoms, 2,048 k-points) on 16 vCPUs (AMD EPYC), summing to 78 min.", "VASP, r²SCAN-L relaxation, with its SCF unconverged, 2 runs (16 atoms, 98 k-points, spin-polarised): 91 to 96 min each on 16 vCPUs (Intel Xeon).", "VASP, check of an input that wasn't run, unfinished: 2 s on 16 vCPUs (Intel Xeon).", "VASP, r²SCAN-L single point, unfinished (16 atoms, 512 k-points, spin-polarised): 6.0 h on 16 vCPUs (AMD EPYC).", "Together these used 172 vCPU-hours."]}}